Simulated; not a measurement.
{"property": "adsorption energy", "adsorbate": "SiH3(NEt2)", "adsorbate_name": "(diethylamino)silane", "adsorbate_formula": "C4H13NSi", "surface": "TiN(111), with a full layer of NH in the places of the next N", "series": ["Adsorption of the monoaminosilanes on TiN(111), with a full layer of NH in the places of the next N, changing the amino group"], "definition": "The energy of the slab with one adsorbate, less those of the relaxed clean slab and the free adsorbate, so that a negative one means binding. It has no zero-point, thermal or spin–orbit term.", "method": "Plane-wave PAW DFT, with a dipole correction and Gaussian smearing of 0.2 eV, extrapolated to none. r²SCAN+rVV10 relaxed the slabs at a cutoff of 570 eV with a shifted 2×2 mesh, and their energies are single points with a shifted 3×3 mesh. rev-vdW-DF2 and vdW-DF2 each relaxed the lowest structure and its references again, with no search of its own (so a looser form may be lower in it) and with the slab scaled to its own lattice, at 510 eV (570 for vdW-DF2). The free adsorbate is in a box, at Γ with 0.01 eV of smearing, relaxed from a conformer that the learned potential OrbMol chose. The DFT code's cutoffs are the middle of a smooth edge, and its single points have its search for lower electronic states. The slab's runs have no spin.", "slab": "The slab was cut from the bulk crystal, with 7 atomic layers, of which 4 are Ti. The lowest 3 are held at the bulk's places. A held layer of O covers its back. Its cell has 48 Ti, 48 N, 12 H and 12 O, and one adsorbate on one side, which is 1.08 per nm².", "search": "The learned potential PET-MAD with D3 and another learned potential proposed poses from 240 starts and 48 further moves. DFT took a few steps in 10 trials, and went on to relax 4. The search was for the whole molecule, and didn't look for its reactions, whose products may lie much lower. Starts were put in contact, so a barrier may lie between the gas and a structure here.", "known_errors": "This sort of face wasn't checked against measurements. On others r²SCAN+rVV10 mostly bound small adsorbates too strongly, with mean errors of 23% for atoms, radicals and CO on bare metals, 31% for other molecules there and 41% on bare conducting compounds. Against the RPA on its own structures, on Cu, Ru, Mo and TiN, r²SCAN+rVV10 bound molecules more strongly by 0.42 eV on average (44%, in 38 cases), and atoms and radicals by 0.45 eV (12%, in 17). rev-vdW-DF2 did so by 21% and 13%. In 70 random cases, two searches that were at least as thorough as this one differed by over 0.05 eV in five (by up to 1.2 eV, or about 50%), and in a sixth only one of them found a minimum with the molecule whole. So a lower structure is missed in a few per cent or more. In 25 cases, 1.3 to 2 times the area moved the energy by 0.02 eV on average (1%), and 0.19 at most. On ten metallic faces two more held layers moved CO's and O's energies by 0.06 eV on average (2%), and by 0.13 at most.", "notes": ["The full, ordered layer is an idealised ending."], "adsorption_energy_eV": {"r²SCAN+rVV10": -0.59, "rev-vdW-DF2": -0.52, "vdW-DF2": -0.52}, "agreement": "The 3 functionals agree on the sign. They span 0.07 eV, or 12% of r²SCAN+rVV10's value.", "log10_of_the_desorption_rate_per_s": {"about": "Only an estimate, which takes the binding energy for the barrier. Its prefactor of 1e16 per second is assumed, and could be off by two or three powers of ten. Each 0.1 eV of error in the energy is about another, and r²SCAN+rVV10 mostly binds too strongly, so the true rate is probably higher, and may lie outside the range. A reaction may come first.", "150 °C": {"r²SCAN+rVV10": 9, "range_over_the_functionals": [9, 10]}, "300 °C": {"r²SCAN+rVV10": 11, "range_over_the_functionals": [11, 11]}}, "in_r²SCAN+rVV10": {"geometry": {"about": "A bond here is a distance within 0.4 Å of the sum of two covalent radii, or 0.3 Å with H.", "binding": "No atom of it is within bonding distance of the surface. It accepts 1 hydrogen bond.", "hydrogen_bonds_ang": [{"surface N–H···N": 2.22}], "height_of_its_lowest_C_over_the_outermost_N_ang": 3.16, "largest_move_in_the_slab_but_for_H_ang": {"Ti": 0.01}, "shortest_distance_to_its_periodic_images_ang": 4.32}, "parts_of_the_energy_eV": {"straining_the_slab": 0.01, "straining_the_adsorbate": 0.02, "between_its_periodic_images_without_the_slab": -0.01, "joining_the_two_in_those_shapes": -0.61}, "rVV10's_term_within_the_whole_eV": -0.43, "bader_charges_e": {"net_on_the_adsorbate's_atoms": 0.01, "at_its_closest_bonds_before_and_after": {"surface H (which had bonds to 1 N)": [0.35, 0.39], "adsorbate N (which had bonds to 2 C and 1 Si)": [-1.54, -1.54]}}, "dipole_of_the_free_adsorbate_debye": 1.23, "work_function_clean_and_covered_eV": [2.49, 2.43], "other_relaxed_structures": [{"binding": "No atom of it is within bonding distance of the surface, and it has no ordinary hydrogen bond.", "energy_from_the_same_zero_eV": -0.56}], "structure": {"about": "In Å, from the slab's nearest atom, with z along the outward normal.", "cell_ang": [[10.347, 0.0, 0.0], [-5.174, 8.961, 0.0], [0.0, 0.0, 31.0]], "adsorbate": ["Si -1.13 1.92 2.61", "H -1.28 1.59 4.06", "H -1.14 0.62 1.89", "H -2.30 2.73 2.19", "C 1.79 0.90 2.42", "C 1.63 2.41 2.49", "N 0.26 2.86 2.22", "C 0.13 4.31 2.16", "C 0.16 5.02 3.51", "H 2.83 0.64 2.58", "H 1.49 0.51 1.44", "H 1.20 0.40 3.19", "H 1.97 2.76 3.47", "H 2.28 2.88 1.73", "H -0.80 4.55 1.63", "H 0.95 4.69 1.52", "H 1.09 4.83 4.05", "H 0.08 6.10 3.37", "H -0.67 4.70 4.13"], "nearest_atoms_of_the_slab": ["H 0.00 0.00 0.00", "H 2.71 1.50 0.00", "H 0.08 6.02 0.00", "H 0.11 2.91 0.00", "H 2.71 4.51 0.01", "H -2.54 4.47 0.01", "H -2.53 1.48 0.00", "H 2.67 -1.49 0.01", "N 0.09 0.02 -1.01", "N 2.68 1.51 -1.01", "N 0.09 6.00 -1.01", "N 2.67 4.50 -1.01", "H -2.50 -1.47 0.01", "N -2.50 4.50 -1.01", "N 0.09 3.00 -1.01", "N -2.50 1.51 -1.01", "N 2.68 -1.48 -1.01", "H 5.27 2.99 0.01", "Ti 0.95 4.50 -2.07", "H 5.26 0.01 0.01", "Ti 0.95 1.51 -2.08", "N -2.50 -1.47 -1.01"]}}, "as_the_other_functionals_relaxed_it": {"rev-vdW-DF2": {"lattice_longer_by_percent": 0.1, "distance_from_its_H_to_H_ang": 2.13}, "vdW-DF2": {"lattice_longer_by_percent": 2.5, "distance_from_its_H_to_H_ang": 2.19}}, "orbital_levels_from_the_vacuum_eV": {"about": "An empty level within 1.2 eV of the vacuum is left out.", "r²SCAN+rVV10": {"free_adsorbate": {"highest_filled": -5.28}}}, "runs_below": "They are those on the slab with its adsorbate, and any that ran out of memory. The references' had like inputs, and are left out with their warnings. The first steps were stopped after six on purpose, which the DFT code can call a failure.", "run_times": ["relaxations with a learned potential, and not DFT (139 atoms): 45 s on one shared H100.", "search for poses with the learned potential PET-MAD-S 1.6.0 and D3 (139 atoms): 1,326 s on 16 vCPUs (Intel Xeon).", "r²SCAN+rVV10 first steps from several poses in the DFT code, 3 runs (139 atoms): 893 to 1,300 s each on 8 vCPUs (AMD EPYC, Intel Xeon).", "r²SCAN+rVV10 relaxation, 3 runs (139 atoms): 239 to 1,384 s each on 8 vCPUs (Intel Xeon).", "run in the DFT code that needed more memory, 2 runs: 398 to 736 s each on 8 vCPUs (AMD EPYC).", "r²SCAN+rVV10 single point (139 atoms): 654 s on 16 vCPUs (Intel Xeon).", "r²SCAN+rVV10 single point, 3 runs (139 atoms): 573 to 1,232 s each on 8 vCPUs (AMD EPYC, Intel Xeon).", "rev-vdW-DF2 relaxation (139 atoms): 512 s on 8 vCPUs (AMD EPYC).", "rev-vdW-DF2 single point (139 atoms): 245 s on 8 vCPUs (Intel Xeon).", "vdW-DF2 relaxation (139 atoms): 459 s on 8 vCPUs (Intel Xeon).", "vdW-DF2 single point (139 atoms): 147 s on 16 vCPUs (AMD EPYC)."]}